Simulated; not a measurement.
{"formula": "MnFePt14", "space_group": "Amm2", "property": "magnetic ground state among collinear orders", "method": {"name": "r²SCAN", "program": "dft", "known_error": "On metals of V to Ni other than oxides and halides in our tests, it told rightly whether a magnet has a net moment or is an antiferromagnet in 82 of 96, made strong magnets' net moments 14% too large on average, and gave moments to 13 of 22 that have no magnetic order. Its competing phases and elements may have used any of our builds. Put on one zero, their energies agreed within 0.13 meV per atom in nine of ten, but about one magnetic run in fifty ended in another state."}, "notes": ["The moments are spins alone, and a site's is that within a sphere whose radius is about 0.4 of its atom's shortest bond.", "A label such as Pt3 counts that element's sites, in the structure's order.", "The values with spin–orbit coupling rest on a further run, with no atom moved and the spins started along c. All the others leave it out.", "r²SCAN puts the magnetic metals Cr, Fe and Co too low in energy beside many of their compounds, so one that has been made can seem unstable, most of all where that element is among its competing phases.", "Plain r²SCAN's moments in the antiferromagnetic metals that we tested were about right where the measured ones are large, but 1 to 2 μB too high where those are about 2 μB or less. Plain r²SCAN also gives moments, small or large, to many metals that have no magnetic order."], "caution": "Some of these results are doubtful; see the notes after them.", "values": {"magnetic_order": "antiferromagnetic", "kind_of_order_is_decided_in_this_method": true, "net_moment_μB_per_formula_unit": 0.0, "site_moments_μB": {"Mn": [4.03, -4.03], "Fe": [3.52, -3.52], "Pt3": [0.04, -0.04], "Pt5": [0.03, -0.03], "Pt7": [0.06, -0.06]}, "with_spin_orbit": {"sizes_of_spin_moments_μB": {"Mn": 4.01, "Fe": 3.5}}, "without_it_on_the_same_k_points": {"sizes_of_spin_moments_μB": {"Mn": 4.03, "Fe": 3.52}}, "list_of_orders": [{"order": "the ground state's order (spins opposed in all of the Fe–Mn pairs at 2.77 Å, none at 4.74 Å and all of the Mn–Mn pairs at 9.16 Å)", "energy_meV_per_magnetic_atom": -15.2}, {"order": "spins opposed in none of the Fe–Mn pairs at 2.77 Å, all at 4.74 Å and all of the Mn–Mn pairs at 9.16 Å", "energy_meV_per_magnetic_atom": -1.7}, {"order": "parallel spins", "energy_meV_per_magnetic_atom": 0}, {"order": "Fe opposed to Mn (spins opposed in all of the Fe–Mn pairs at 2.77 Å, all at 4.74 Å and none of the Mn–Mn pairs at 9.16 Å)", "energy_meV_per_magnetic_atom": 21}]}, "structure": {"cell": {"a": 9.179, "b": 5.532, "c": 9.523}, "sites": [["Mn", "2a", 0, 0, 0], ["Fe", "2a", 0, 0, 0.4985], ["Pt", "2b", 0.5, 0, 0.1561], ["Pt", "2b", 0.5, 0, 0.6568], ["Pt", "4c", 0.2443, 0, 0.3309], ["Pt", "4c", 0.2464, 0, 0.8306], ["Pt", "4d", 0, 0.2503, 0.2527], ["Pt", "4e", 0.5, 0.2497, 0.4067], ["Pt", "8f", 0.2382, 0.2489, 0.5784]], "relaxed_in": "r²SCAN", "starting_structure": "a calculated one from the Alexandria database"}, "ground_state": {"method": "r²SCAN", "program": "dft", "energy_above_hull_meV_per_atom": 79}, "notes_on_the_results": {"notes": ["By their coarse meshes of k-points, the list's energies can be several meV off.", "Spins are opposed in all of the Fe–Mn pairs at 2.77 Å. The spins form alternating (120) layers, 2.6 Å apart.", "This is the lowest state found from 13 collinear starts. The list's distances and energies, per Mn or Fe atom, are from rougher runs with fewer k-points, on the structure relaxed from parallel spins. With the two compared states relaxed and with the full k-points, this state lies 18.0 meV per Mn or Fe atom below parallel spins. The list leaves out further states, from +1.3 up."]}}